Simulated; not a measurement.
{"material": "amorphous SiO₂/largely crystalline HfO₂ with an oxide layer of 50% Nb and 50% Ti", "family": "dipole layers between amorphous silica and largely crystalline hafnia", "design": {"dopant": "Nb", "codopant": "Ti", "share": 50}, "added_cations_1e14_per_cm2": {"Nb": 3.63, "Ti": 3.63}, "method": "Learned potentials made this structure. NEP89 quenched the two films, and PET-MAD relaxed them, and then, with every mass set to 25 u, melted the middle of the stack at 5000 K, held it at 3200 K for 4.5 ps, cooled it to 1400 K in 9 ps and then to 100 K, and relaxed it. r²SCAN at 500 eV (PAW, Γ point, dipole correction) then relaxed it for up to 12 steps, towards 0.12 eV/Å. Atoms tagged 0 stayed where the potentials put them, and those tagged 2 moved as one body. The undoped stacks' and crystalline oxides' values were calculated beforehand in the DFT code, with the same PAW files. A threshold shift is the vacuum step of a blank, which is the same stack with a layer of HfO₂, less this stack's.", "check_against_measurements": "This method missed its check: for six elements, differences between mean shifts were 0.32 V off, where 0.25 was allowed and predicting no change gives 0.44. That supports a large change's direction, and not its size. The other quantities are unchecked. No measured shift was compared for Nb. Measured with Ti alone, in other stacks: about +0.25 V for 1 nm of its oxide (Maeng et al., Applied Physics Letters 96, 082905, 2010).", "limits": "There is no silicon channel, gate metal or fixed charge, and the layer was put at the interface by hand. The potentials have no explicit long-range electrostatics. PET-MAD's energies favour large dipoles more than r²SCAN's do, so it probably exaggerates differences between layers. The slab's free faces can set its gap. The melt's height is fixed by an assumed volume for each oxide, which the added thickness mostly repeats.", "note": "This is one small glass. Its step scatters from glass to glass by 0.6 to 1.2 V, depending on the layer, so only the mean of many is a prediction. A state's shares are as the DFT code divides it among the atoms, and another division would give other shares.", "zero_of_the_shifts": "The blank only adds HfO₂ to HfO₂, which should shift nothing, yet its vacuum step lies 0.26 ± 0.05 V from that of the stack with no layer, for an unknown cause. So the zero of these shifts is unsure by about that much, and those from the blank were mostly more negative than the measured ones. This layer's mean shift is negative from the blank and positive from the stack with no layer, so the calculation doesn't show which way it moves a threshold.", "threshold_shift_of_all_cells_V": {"mean": -0.101, "standard_error": 0.06, "cells": 127, "mean_from_the_stack_with_no_layer": 0.162}, "r2SCAN": {"vacuum_step_hafnia_less_silica_eV": -1.665, "slab_gap_eV": 3.265, "highest_filled_state_shares": {"Si": 0.0, "O": 0.95, "Hf": 0.05, "Ti": 0.0, "Nb": 0.0}, "lowest_empty_state_shares": {"Si": 0.0, "O": 0.3, "Hf": 0.02, "Ti": 0.22, "Nb": 0.45}, "threshold_shift_V": 0.273, "largest_force_left_eV_per_angstrom": 0.101, "dopants": {"Nb": {"effective_coordination_number": 4.55, "oxygen_bond_angstrom": 1.896, "share_of_its_oxygens_on_Si": 0.12, "share_of_its_oxygens_on_Hf": 0.53}, "Ti": {"effective_coordination_number": 4.58, "oxygen_bond_angstrom": 1.88, "share_of_its_oxygens_on_Si": 0.19, "share_of_its_oxygens_on_Hf": 0.38}}, "Si_O_Si_bridges": 45, "oxygens_on_one_Si": 6, "O_O_bonds": 0}, "structure_from_the_learned_potentials": {"cell_angstrom": [10.5, 10.5, 29.0], "elements": "Si O O O O O O O O O Si Si O Si O O O O O Si O O Si Si Si O O Si O O O O O Si Si Si Si O O O Si O Si O O Si O Si O O O O O O O Si Si O O Si O Si Si O O Si O O O O O Si Hf Hf O Hf Hf O O O Hf O Hf O O O O O O O O O O O Hf Hf O O O O O O O O O O O Hf O O O Hf O Hf Hf O Hf O O Hf O Hf Hf O O Hf O O Hf O O Hf Hf O Hf O O O Hf O Hf O O Hf O O O O O Ti Ti O Nb O O O Ti Ti O Nb O O O O Nb O O Nb O O", "tags": "01001000000011111010000110011010001111010101011010101011001001100001111011121212221222222221112211222112122112121211121212221112211121211112122111111111111111111111111111", "positions_angstrom": [[1.001, 0.464, 6.066], [0.76, 9.103, 9.821], [0.733, 9.462, 5.44], [10.414, 1.648, 5.725], [2.721, 8.466, 11.425], [9.079, 9.995, 8.404], [3.467, 5.588, 7.278], [7.79, 6.24, 5.078], [2.524, 7.428, 5.453], [0.857, 7.606, 7.391], [3.625, 1.691, 6.53], [9.263, 5.832, 5.661], [9.827, 2.49, 12.24], [4.067, 9.324, 11.277], [5.011, 2.563, 12.465], [7.218, 3.989, 12.214], [7.173, 6.564, 11.521], [1.061, 4.887, 7.628], [10.438, 0.886, 10.144], [0.24, 6.236, 8.021], [2.949, 3.075, 7.017], [9.174, 3.035, 7.758], [0.988, 7.881, 5.789], [7.834, 5.106, 11.227], [1.875, 3.766, 10.67], [4.939, 6.402, 5.13], [7.831, 2.153, 5.7], [9.835, 2.277, 10.638], [0.13, 6.307, 9.599], [4.55, 7.909, 7.21], [4.768, 1.727, 10.017], [6.599, 3.22, 7.758], [0.977, 0.293, 7.672], [2.572, 4.368, 7.891], [9.941, 2.56, 13.851], [0.084, 10.305, 8.964], [0.233, 5.99, 11.182], [7.431, 8.957, 10.247], [10.41, 6.859, 5.068], [5.345, 8.464, 11.825], [3.802, 6.824, 6.245], [10.304, 1.049, 14.314], [9.294, 2.764, 6.134], [7.718, 4.764, 9.611], [5.089, 1.95, 5.862], [6.423, 7.784, 10.797], [2.86, 4.159, 9.447], [7.906, 3.385, 8.735], [0.431, 3.337, 10.065], [3.947, 0.714, 7.763], [3.403, 9.978, 16.535], [9.305, 6.053, 7.285], [8.336, 2.397, 10.0], [6.349, 5.993, 7.24], [1.543, 5.09, 11.543], [4.034, 1.79, 11.476], [7.565, 9.588, 8.734], [6.233, 4.165, 5.303], [0.36, 7.425, 11.872], [6.339, 5.727, 5.633], [6.504, 0.295, 8.508], [4.948, 0.488, 8.986], [1.124, 8.762, 11.377], [2.498, 0.951, 5.618], [7.126, 8.416, 7.715], [6.422, 2.822, 6.171], [9.533, 4.225, 5.409], [9.392, 5.247, 11.649], [5.654, 7.144, 9.518], [2.606, 2.566, 11.457], [4.439, 9.642, 9.724], [5.906, 7.376, 7.945], [1.758, 2.96, 19.695], [10.423, 0.367, 18.171], [6.989, 4.181, 20.281], [8.77, 7.064, 23.503], [5.227, 8.09, 19.773], [1.766, 8.318, 21.919], [3.563, 9.53, 20.257], [1.77, 0.343, 22.113], [3.519, 9.73, 22.402], [5.269, 8.318, 21.921], [8.683, 2.744, 19.818], [0.022, 5.914, 23.926], [3.519, 3.107, 23.874], [8.769, 5.591, 22.117], [0.019, 8.354, 23.875], [5.268, 3.067, 21.917], [7.015, 3.106, 23.873], [7.019, 8.356, 23.878], [3.52, 0.667, 23.927], [3.573, 1.736, 19.854], [1.786, 9.529, 18.411], [1.133, 8.231, 14.694], [3.52, 4.479, 22.402], [0.019, 9.729, 22.405], [3.434, 4.175, 20.297], [7.168, 3.406, 16.851], [0.02, 3.106, 23.872], [7.018, 0.667, 23.932], [1.77, 3.069, 21.917], [7.116, 9.482, 20.296], [0.173, 4.27, 20.302], [3.52, 5.916, 23.93], [3.556, 7.095, 19.618], [8.768, 8.318, 21.921], [5.271, 0.342, 22.113], [1.86, 8.457, 16.515], [8.707, 9.179, 14.114], [5.268, 5.593, 22.114], [1.247, 7.064, 17.85], [7.019, 9.729, 22.407], [5.531, 2.528, 14.948], [1.771, 7.063, 23.5], [5.106, 3.062, 19.86], [8.855, 4.243, 18.529], [1.482, 2.889, 16.239], [8.768, 0.342, 22.118], [2.613, 1.611, 15.017], [5.27, 1.814, 23.501], [5.879, 7.055, 17.855], [8.769, 1.814, 23.502], [5.269, 7.064, 23.503], [7.018, 5.917, 23.927], [0.304, 9.889, 16.346], [3.496, 0.236, 18.529], [3.579, 7.429, 15.953], [0.02, 0.666, 23.928], [1.77, 1.816, 23.5], [0.087, 6.917, 20.148], [10.458, 9.485, 20.186], [1.796, 8.053, 19.817], [7.018, 4.48, 22.402], [6.705, 1.641, 19.795], [0.02, 4.479, 22.401], [7.406, 0.548, 15.956], [8.808, 6.685, 18.259], [8.652, 9.501, 18.307], [8.862, 8.127, 19.803], [1.772, 5.594, 22.11], [0.007, 5.546, 18.658], [3.515, 8.357, 23.872], [8.768, 3.068, 21.918], [7.161, 5.498, 18.69], [0.672, 9.852, 12.479], [5.692, 5.376, 15.523], [8.476, 1.367, 18.249], [0.503, 3.527, 14.6], [10.15, 2.066, 16.754], [6.628, 2.605, 13.274], [8.301, 2.165, 16.338], [1.302, 4.09, 17.976], [4.21, 0.909, 15.523], [1.862, 1.539, 17.959], [6.436, 8.323, 15.162], [3.339, 3.909, 16.212], [7.043, 10.084, 14.47], [7.099, 0.052, 18.793], [7.189, 0.9, 13.135], [5.365, 7.163, 16.047], [3.801, 0.262, 11.974], [5.14, 10.346, 14.362], [6.981, 6.921, 20.091], [8.442, 2.841, 14.509], [10.462, 9.673, 14.272], [5.416, 9.753, 18.415], [0.003, 1.76, 19.769], [5.146, 3.757, 16.406], [4.675, 1.718, 17.284], [5.346, 4.365, 18.276]]}, "structure_after_r2SCAN": {"cell_angstrom": [10.5, 10.5, 29.0], "elements": "Si O O O O O O O O O Si Si O Si O O O O O Si O O Si Si Si O O Si O O O O O Si Si Si Si O O O Si O Si O O Si O Si O O O O O O O Si Si O O Si O Si Si O O Si O O O O O Si Hf Hf O Hf Hf O O O Hf O Hf O O O O O O O O O O O Hf Hf O O O O O O O O O O O Hf O O O Hf O Hf Hf O Hf O O Hf O Hf Hf O O Hf O O Hf O O Hf Hf O Hf O O O Hf O Hf O O Hf O O O O O Ti Ti O Nb O O O Ti Ti O Nb O O O O Nb O O Nb O O", "tags": "01001000000011111010000110011010001111010101011010101011001001100001111011121212221222222221112211222112122112121211121212221112211121211112122111111111111111111111111111", "positions_angstrom": [[1.001, 0.464, 6.066], [0.757, 9.107, 9.817], [0.733, 9.462, 5.44], [10.414, 1.648, 5.725], [2.728, 8.464, 11.407], [9.079, 9.995, 8.404], [3.467, 5.588, 7.278], [7.79, 6.24, 5.078], [2.524, 7.428, 5.453], [0.857, 7.606, 7.391], [3.625, 1.691, 6.53], [9.263, 5.832, 5.661], [9.863, 2.554, 12.185], [4.067, 9.331, 11.265], [5.006, 2.562, 12.442], [7.199, 4.047, 12.171], [7.195, 6.602, 11.514], [1.061, 4.887, 7.628], [10.443, 0.897, 10.126], [0.24, 6.236, 8.021], [2.949, 3.075, 7.017], [9.174, 3.035, 7.758], [0.988, 7.881, 5.789], [7.849, 5.15, 11.197], [1.877, 3.77, 10.646], [4.939, 6.402, 5.13], [7.831, 2.153, 5.7], [9.851, 2.299, 10.594], [0.13, 6.322, 9.599], [4.55, 7.909, 7.21], [4.768, 1.728, 10.004], [6.599, 3.22, 7.758], [0.977, 0.293, 7.672], [2.572, 4.368, 7.891], [10.0, 2.669, 13.786], [0.083, 10.307, 8.958], [0.243, 6.001, 11.179], [7.432, 8.973, 10.248], [10.41, 6.859, 5.068], [5.346, 8.48, 11.823], [3.802, 6.824, 6.245], [10.38, 1.167, 14.264], [9.294, 2.764, 6.134], [7.744, 4.779, 9.594], [5.089, 1.95, 5.862], [6.422, 7.806, 10.792], [2.881, 4.18, 9.447], [7.906, 3.385, 8.735], [0.445, 3.35, 10.002], [3.947, 0.714, 7.763], [3.477, 10.199, 16.514], [9.305, 6.053, 7.285], [8.334, 2.403, 9.996], [6.349, 5.993, 7.24], [1.537, 5.08, 11.536], [4.028, 1.793, 11.452], [7.565, 9.588, 8.734], [6.233, 4.165, 5.303], [0.384, 7.432, 11.88], [6.339, 5.727, 5.633], [6.504, 0.295, 8.508], [4.951, 0.487, 8.978], [1.134, 8.769, 11.368], [2.498, 0.951, 5.618], [7.126, 8.416, 7.715], [6.422, 2.822, 6.171], [9.533, 4.225, 5.409], [9.398, 5.27, 11.647], [5.66, 7.15, 9.521], [2.596, 2.561, 11.429], [4.445, 9.642, 9.717], [5.906, 7.376, 7.945], [1.823, 3.273, 19.632], [10.503, 0.638, 18.124], [7.059, 4.508, 20.268], [8.831, 7.382, 23.482], [5.274, 8.412, 19.763], [1.828, 8.637, 21.898], [3.625, 9.855, 20.234], [1.831, 0.662, 22.092], [3.58, 10.049, 22.382], [5.33, 8.637, 21.9], [8.761, 3.06, 19.77], [0.083, 6.233, 23.906], [3.58, 3.426, 23.853], [8.83, 5.91, 22.096], [0.08, 8.672, 23.854], [5.329, 3.386, 21.896], [7.076, 3.425, 23.852], [7.08, 8.675, 23.857], [3.582, 0.986, 23.906], [3.642, 2.058, 19.774], [1.847, 9.83, 18.394], [1.195, 8.385, 14.707], [3.58, 4.798, 22.381], [0.08, 10.047, 22.384], [3.497, 4.488, 20.258], [7.226, 3.538, 16.777], [0.081, 3.424, 23.851], [7.079, 0.985, 23.911], [1.831, 3.387, 21.896], [7.184, 9.808, 20.283], [0.216, 4.568, 20.264], [3.581, 6.235, 23.909], [3.611, 7.415, 19.632], [8.829, 8.637, 21.9], [5.332, 0.661, 22.092], [1.933, 8.698, 16.508], [8.749, 9.285, 14.103], [5.329, 5.912, 22.093], [1.306, 7.354, 17.871], [7.08, 10.048, 22.386], [5.581, 2.729, 14.887], [1.832, 7.382, 23.48], [5.17, 3.375, 19.854], [8.881, 4.547, 18.47], [1.554, 3.138, 16.174], [8.829, 0.661, 22.097], [2.668, 1.812, 14.981], [5.331, 2.132, 23.48], [5.889, 7.346, 17.857], [8.83, 2.133, 23.481], [5.33, 7.382, 23.482], [7.079, 6.236, 23.906], [0.354, 10.098, 16.325], [3.562, 0.526, 18.482], [3.615, 7.614, 15.953], [0.081, 0.985, 23.907], [1.831, 2.134, 23.48], [0.135, 7.216, 20.146], [10.527, 9.788, 20.169], [1.844, 8.358, 19.809], [7.079, 4.798, 22.381], [6.782, 1.969, 19.755], [0.081, 4.798, 22.381], [7.466, 0.696, 15.911], [8.856, 7.006, 18.266], [8.707, 9.795, 18.293], [8.921, 8.437, 19.796], [1.833, 5.912, 22.09], [0.048, 5.849, 18.641], [3.576, 8.676, 23.852], [8.829, 3.387, 21.898], [7.207, 5.834, 18.699], [0.69, 9.884, 12.449], [5.792, 5.582, 15.549], [8.562, 1.654, 18.224], [0.568, 3.665, 14.489], [10.229, 2.288, 16.682], [6.636, 2.672, 13.222], [8.373, 2.325, 16.271], [1.316, 4.373, 17.918], [4.278, 1.118, 15.46], [1.945, 1.834, 17.89], [6.451, 8.502, 15.126], [3.427, 4.119, 16.203], [7.107, 10.216, 14.436], [7.166, 0.363, 18.772], [7.259, 0.989, 13.074], [5.398, 7.356, 16.039], [3.788, 0.268, 11.957], [5.19, 10.533, 14.319], [7.035, 7.246, 20.094], [8.505, 2.953, 14.44], [10.501, 9.793, 14.248], [5.49, 10.054, 18.406], [0.084, 2.073, 19.696], [5.241, 3.939, 16.382], [4.768, 1.935, 17.214], [5.466, 4.609, 18.235]]}, "run_times": ["melt and quench of 2 cells with the learned potential PET-MAD, 64 runs (170 atoms): 3,146 to 6,176 s each on 4 vCPUs (AMD EPYC, Intel Xeon).", "r²SCAN relaxation, 128 runs (170 atoms): 121 to 944 s each on 16 vCPUs (AMD EPYC, Intel Xeon).", "HSE06 single point, 4 runs (170 atoms): 525 to 1,645 s each on 16 vCPUs (AMD EPYC, Intel Xeon)."]}